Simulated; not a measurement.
{"formula": "La3CuGeSe7", "space_group": "P6_3", "property": "point defect", "of": {"defect": "Ge vacancy"}, "method": {"name": "r²SCAN+rVV10 supercell at one k-point, searched from several starting structures in PBEsol, corrected for its size, and set against HSE06's band edges", "program": "VASP 6.6.1, with our DFT code for the band edges and the permittivity, and pydefect 0.10.1 for the correction"}, "notes": ["Charges from +2 to −4 were calculated, in a supercell of 48 atoms whose images lie 10.7 Å apart. There, at one mean-value k-point, away from Γ, VASP relaxed 52 defect structures with PBEsol, and then, with r²SCAN+rVV10, the best at each charge that the defect held. A relaxation stops, often at its first step in the second functional, once it is predicted to gain under 4 meV more in the first or 8 meV in the second, and that gain is counted. One that runs out of steps may have up to 50 meV left. The size correction (after Kumagai and Oba) uses a static permittivity of 15.0 to 16.9 by axis.", "The remaining notes are on the crystal's structure and ground state.", "r²SCAN+rVV10 puts Cu's and Ag's filled d levels too high, so such a compound's gap is typically 0.6 to 1.1 eV too narrow, and can close."], "caution": "Some of these results are doubtful; see the notes after them.", "values": {"host_band_gap_eV": 2.15, "stable_charges": [2, 1, 0, -2, -4], "transition_levels": [{"charges": "+2/+1", "above_valence_band_eV": 0.55, "below_conduction_band_eV": 1.59}, {"charges": "+1/0", "above_valence_band_eV": 0.85, "below_conduction_band_eV": 1.29}, {"charges": "0/-2", "above_valence_band_eV": 0.93, "below_conduction_band_eV": 1.21}, {"charges": "-2/-4", "above_valence_band_eV": 1.47, "below_conduction_band_eV": 0.68}], "formation_energy_with_fermi_level_at_valence_band_top_eV": {"+2": 1.05, "+1": 1.6, "0": 2.46, "-1": 3.74, "-2": 4.32, "-4": 7.25}, "formation_energy_with_fermi_level_in_mid_gap_eV": 2.17, "growth_for_these_energies": {"favours_the_defect": "most", "chemical_potentials_from_elements_at_0_K_eV": {"Ge": -0.96}, "in_equilibrium_with": ["solid Cu₃GeSe₄ from OQMD", "solid Cu₃Se₂ from the Materials Project", "solid LaSe₂ from the Materials Project"]}, "opposite_growth": {"chemical_potentials_from_elements_at_0_K_eV": {"Ge": 0.0}, "in_equilibrium_with": ["elemental Ge"], "adds_to_formation_energy_eV": 0.96}, "unpaired_electrons": {"+2": 0, "+1": 1, "0": 0, "-2": 0, "-4": 0}, "capture_of_a_carrier": {"charge_before": -1, "captures": "hole", "zero_phonon_line_eV": 1.29, "relaxation_energy_eV": 0.62, "mean_phonon_energy_meV": null, "huang_rhys_factor": null, "classical_barrier_to_nonradiative_capture_eV": null, "emission_peak_if_radiative_eV": 0.67, "emission_width_at_300_K_eV": 0.42}}, "structure": {"cell": {"a": 10.718, "c": 6.154}, "sites": [["La", "6c", 0.1306, 0.3562, 0], ["Cu", "2a", 0, 0, 0.0274], ["Ge", "2b", "1/3", "2/3", 0.4147], ["Se", "2b", "1/3", "2/3", 0.7924], ["Se", "6c", 0.0926, 0.2524, 0.5165], ["Se", "6c", 0.1006, 0.5797, 0.2644]], "relaxed_in": "r²SCAN+rVV10", "starting_structure": "a measured one from the Crystallography Open Database"}, "ground_state": {"method": "r²SCAN+rVV10", "program": "our DFT code", "energy_above_hull_meV_per_atom": 0, "magnetic_order": "none"}, "notes_on_the_results": {"notes": ["Aligned by the mean electrostatic potential, HSE06's valence-band top lies 0.34 eV below r²SCAN+rVV10's, and its conduction-band bottom 0.27 eV above r²SCAN+rVV10's, whose gap is 1.54 eV with the supercell's settings. Unless it is said below, a deep level stays put while those edges move, so its depth changes by that edge's shift.", "The level (0/−2) takes more than one electron at once (negative U), and there the charge −1 lies 0.35 eV higher. The level (−2/−4) takes more than one electron at once (negative U), and there the charge −3 lies 0.14 eV higher with its hole self-trapped (and its self-interaction taken out).", "At a charge of −4, its 4 nearest Se (at first 2.32 to 2.37 Å away) move about 0.1 Å outwards. At a charge of −2, one Se atom nearby moves 1.1 Å, and then has 1 Se at 2.41 Å. At a charge of 0, one Se atom nearby moves 2.6 Å, into the empty site, and then has 3 Se at 2.51 to 2.61 Å. At a charge of +1, with one unpaired electron and 74% of the atoms' spin on four Se, one Se atom nearby moves 2.4 Å, into the empty site, and then has 3 Se at 2.43 to 2.54 Å. At a charge of +2, one Se atom nearby moves 2.3 Å, into the empty site, and then has 2 Se at 2.37 Å, and 5 atoms have between them formed 3 Se–Se bonds of 2.37 to 2.43 Å.", "At a charge of −1 the defect can capture a hole from the valence-band top, which frees 1.29 eV. The atoms then rearrange, by 29.6 amu^½ Å in mass-weighted distance, and give 0.62 eV to phonons, so the emission peaks at 0.67 eV. Of that relaxation, 0.06 eV is the correction for the cell's size, mostly for the ions' polarisation beyond it. The motion and its forces are only those within the cell. An atom moves by 1.5 Å or more, so that distance is too long if a like site lies nearer. By the forces that set off that motion, the phonons' mean energy is 4 meV, and so the Huang–Rhys factor is 154. That makes the band 0.12 eV wide at half its height in the cold, and 0.42 eV at 300 K. The two states' parabolas cross 0.18 eV up, which is the classical barrier to capture without light. Any error in HSE06's gap passes into these energies. This capture is at the level (0/−1), 1.29 eV above the valence-band top and 0.86 eV below the conduction-band bottom. That isn't among the levels above, since the state at a charge of −1 misses being stable by 0.35 eV where it comes nearest. In that state, with one unpaired electron and 48% of the atoms' spin on one Se, one Se atom nearby moves 1.1 Å, and then has 1 Se at 2.41 Å. One pair of parabolas doesn't describe so long a move, so the phonons' energy, the Huang–Rhys factor and the barrier can't be trusted. In our tests in GaN, this method's emission peaks were 0.15 to 0.9 eV too low.", "At a charge of −2 or above, the vacancy's holes can bond the anions around it in many ways. So further starting structures brought those anions together, or moved one towards the empty site. The most promising new structures, if any, were also relaxed in r²SCAN+rVV10, and count where it finds them clearly lower. A still lower one isn't ruled out. Much of the conduction-band bottom lies on La, whose 4f levels r²SCAN+rVV10 misplaces, so the defect's levels are less sure than usual.", "With the Fermi level at the valence-band top, the formation energy is 5.92 eV at a charge of −3. By these runs that charge is never stable.", "With the Fermi level less than 0.33 eV below the conduction-band bottom its energy is below zero, so it would form until it had pushed the Fermi level back.", "The size correction reaches 2.4 eV, so the energy at a charge of −4 is less sure. At a charge of 0 and +1 it has in effect become Se on Ge's site beside a vacancy of Se. No barrier to that change was calculated, so a plain vacancy may persist, with other levels. Only the nearest neighbours are listed, so longer bonds may be left out."], "on_the_method": {"known_error": "This sort of defect wasn't checked systematically, but donors' levels deeper than 0.1 eV were 0.4 eV from measured ones on average, and anion vacancies' 0.6 eV; formation energies were 0.5 eV off for Schottky and Frenkel pairs, nearly all in halides, and a like calculation of neutral oxygen vacancies was 0.8 eV off."}}, "run_times": {"this_property": ["Our DFT code, r²SCAN single point (24 atoms, 36 k-points): 44 s on 4 vCPUs (AMD EPYC).", "Our DFT code, r²SCAN single point (24 atoms, 96 k-points): 24 s on 16 vCPUs (AMD EPYC).", "Our DFT code, r²SCAN single point with band energies, 2 runs (24 atoms, 36 k-points): 26 s (bands at 18 k-points) and 40 s (bands at 38 k-points) on 16 vCPUs (AMD EPYC).", "Our DFT code, HSE06 single point with band energies (24 atoms, 36 k-points, bands at 4 k-points): 9.7 min on 32 vCPUs (AMD EPYC).", "Our DFT code, r²SCAN single point with band energies (24 atoms, 45 k-points, bands at 4 k-points): 46 s on 4 vCPUs (AMD EPYC).", "Our DFT code, r²SCAN DFPT Γ-point phonons, permittivity and Born charges with their ground state (24 atoms, 45 k-points, further k-points of its own for the field's response): 3.2 min on 16 vCPUs (AMD EPYC).", "pydefect, finite-size charge corrections, 50 runs: 2 to 6 s each on 4 vCPUs (AMD EPYC), summing to 2.1 min.", "Its runs, timed or not, include those on the perfect crystal, and any on an element, but not those behind its hull of competing phases."]}}